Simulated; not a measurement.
{"material": "Im-3m Cr(110) on Pm-3m NiAl(110)", "family": "joints between two conductors", "design": {"substrate": "NiAl", "film": "Cr", "fit": 1}, "method": "One abrupt interface between two stoichiometric slabs in vacuum, at 0 K, with the film strained to the substrate. Indices are on the axes of each space group's standard setting. Each crystal was relaxed beforehand in r²SCAN+rVV10 in VASP. The learned potential PET-MAD ranked its faces and endings, and with D3 chose the arrangement, and but for magnetic metals and some other magnets set the film's thinning and inner displacements and each slab's far face, which DFT holds as they are. r²SCAN+rVV10 in our DFT code (PAW, 480 eV, dipole correction) relaxed up to 6 Å on each side of the interface, and the same atoms of each slab alone, for up to three pairs of endings. The values are those of the pair with the highest work of separation less the cost of its two cuts, which is the potential's less what the bare slabs gain in DFT.", "check_against_measurements": {"summary": "The works were compared with published values for 30 pairs. The 6 pairs of solid elements, whose values rest on estimated surface energies, were 0.27 J/m² off (root mean square), but the 24 of a metal on a carbide, nitride or boride, mostly measured as liquid drops and then raised by 28% (the median by which the solid metals' calculated surface energies exceed their liquids' measured surface tensions), were 1.3 J/m² too high on average, and their differences hardly beat predicting none (1.15 against 1.26 J/m²). The work functions of 41 faces, nearly all of elements, were 0.31 eV off, and 0.11 eV too low on average. Works between other compounds, and the distance, are unchecked. About a fifth of the library was added after this comparison: most of its magnets, ordered alloys and semimetals, every crystal of over 24 atoms, and those with Pr, Nd or a noble gas.", "properties": {"work of separation": {"bar": "missed, with an error in a change of 1.18 J/m², against a bar of 0.45 and 1.44 for predicting no change", "least_change_taken_as_resolved": "1.45 J/m²"}, "contact potential": {"bar": "missed, with an error in a change of 0.41 eV, against a bar of 0.30 and 0.82 for predicting no change", "least_change_taken_as_resolved": "0.45 eV"}}}, "warnings": ["r²SCAN makes chromium's moments several times too large, and its real order is a spin-density wave, so these values needn't be real chromium's.", "Chromium's calculated lattice constant is 2.3% over the measured one, so the strains aren't real chromium's.", "Nothing tests how far the two crystals would react in time, or whether this interface could be grown. Other faces, endings or oxygen contents can give very different values."], "substrate": {"formula": "NiAl", "space_group": "Pm-3m", "lattice_lengths_A": [2.857, 2.857, 2.857], "face": "(110)", "cells_in_the_ending": 1, "outer_planes_before_relaxing": "NiAl, NiAl at 2.0 Å", "on_the_relaxed_bare_face": "each element's outermost atom lies at a depth of 0.0 Å for Al and 0.2 Å for Ni", "bare_work_function_eV": 4.89}, "film": {"formula": "Cr", "space_group": "Im-3m", "lattice_lengths_A": [2.951, 2.951, 2.951], "face": "(110)", "cells_in_the_ending": 1, "outer_planes_before_relaxing": "Cr₂, Cr₂ at 2.1 Å", "space_group_note": "The group is that without the spins. The cell was relaxed in a magnetic order of lower symmetry.", "note": "The lattice lengths are the unstrained crystal's, and the bare levels the strained film's.", "bare_work_function_eV": 5.02}, "fit": "1 cell of Cr(110) on 1 of NiAl(110), with [001] along [001], in 11.5 Å² and 24 atoms; the film is strained by −3.2% and −3.2% in the plane and +3.5% along its normal", "values": {"work_of_separation_J_per_m2": 4.86, "shortest_distance_across_A": 2.55, "contact_potential_eV": 0.14}, "standard_errors": {}, "definitions": {"work_of_separation_J_per_m2": "The energy to part the interface into two relaxed slabs, with the film still strained.", "shortest_distance_across_A": "The shortest distance between an atom of the substrate and one of the film.", "contact_potential_eV": "The film's work function less the substrate's, on the bare faces that join."}, "search": ["the learned potential PET-MAD, with D3's dispersion, relaxed 32 placings, and has a work of separation of 5.43 J/m² for this one", "NiAl ends, before relaxing and in one cell of its face, in NiAl, NiAl at 2.0 Å", "Cr ends, before relaxing and in one cell of its face, in Cr₂, Cr₂ at 2.1 Å", "the potential has no spin, and was given V in place of Cr", "in the search, magnetic Cr kept its bulk's structure throughout"], "other_endings": [], "bonding": "shortest distance across 2.55 Å (Cr–Ni, the film's atom first); contacts within 1.17 times their covalent radii and 0.7 Å of both atoms' shortest: Cr–Ni 34.6 per nm² at 2.55–2.95 Å, Cr–Al 34.6 per nm² at 2.60–2.95 Å", "magnetism": ["bulk Cr is antiferromagnetic, with 2.7 µB on Cr, which came lowest from 3 collinear starts in VASP's r²SCAN before it was relaxed, by 293 meV for each magnetic atom; longer and non-collinear orders weren't tried, and the real crystal's may differ", "in our DFT code's spheres, which differ from VASP's, its magnetic atoms nearest the interface have 2.3 to 2.4 µB on Cr, against 2.8 µB on Cr at the bare face; inside the slab they have 2.3 µB on Cr", "Cr's cells are counted as magnetic ones, and its slab's moments needn't cancel", "with spins started as in the bulk, the joined cell has 0.4 µB, and its parts 0.0"], "moments_of_the_structures_atoms_bohr_magnetons": [0.0, 0.0, 0.02, 0.0, 0.04, 0.0, -0.03, -0.0, -0.05, -0.0, 0.33, 0.0, 2.81, -2.82, 2.36, -2.36, 2.27, -2.27, 2.21, -2.21, 2.18, -2.22, 2.38, -2.27], "structure": {"cell_A": [[2.857, 0.0, 0.0], [0.0, 4.041, 0.0], [0.0, 0.0, 38.4]], "symbols": "Ni Al Ni Al Ni Al Ni Al Ni Al Ni Al Cr Cr Cr Cr Cr Cr Cr Cr Cr Cr Cr Cr", "substrate_atoms": 12, "positions_from_the_learned_potential_A": [[0.0, 2.02, 7.81], [1.43, 0.0, 7.67], [2.86, 4.04, 9.79], [1.43, 2.02, 9.73], [0.0, 2.02, 11.76], [1.43, 4.04, 11.76], [0.0, 0.0, 13.77], [1.43, 2.02, 13.77], [0.0, 2.03, 15.77], [1.43, 0.0, 15.79], [0.0, 0.0, 17.82], [1.43, 2.02, 17.76], [1.43, 2.02, 30.73], [0.0, 0.0, 30.73], [1.43, 0.0, 28.57], [0.0, 2.02, 28.57], [1.43, 2.02, 26.41], [0.0, 0.0, 26.41], [1.43, 0.0, 24.25], [0.0, 2.02, 24.25], [1.43, 2.02, 22.09], [0.0, 0.0, 22.09], [1.43, 0.0, 19.93], [0.0, 2.02, 19.93]], "relaxed_positions_A": [[0.0, 2.02, 7.81], [1.43, 0.0, 7.67], [2.86, 4.04, 9.79], [1.43, 2.02, 9.73], [0.0, 2.02, 11.76], [1.43, 4.04, 11.76], [0.0, 0.0, 13.78], [1.43, 2.02, 13.79], [0.0, 2.02, 15.82], [1.43, 0.0, 15.81], [0.0, 0.0, 17.85], [1.43, 2.02, 17.82], [1.43, 2.02, 30.61], [0.0, 0.0, 30.61], [1.43, 0.0, 28.45], [0.0, 2.02, 28.45], [1.43, 2.02, 26.29], [0.0, 0.0, 26.29], [1.43, 0.0, 24.19], [0.0, 2.02, 24.19], [1.43, 2.02, 22.08], [0.0, 0.0, 22.08], [1.43, 0.0, 19.97], [0.0, 2.02, 20.0]], "largest_force_eV_per_A": 0.025}, "run_times": ["structure search with the learned potential PET-MAD and D3 (24 atoms): 95 s on 16 vCPUs (AMD EPYC).", "r²SCAN+rVV10 relaxation of a slab in our DFT code, 3 runs (12 to 24 atoms): 27 to 95 s each on 16 vCPUs (Intel Xeon).", "r²SCAN+rVV10 single point of a slab in our DFT code, 3 runs (12 to 24 atoms): 13 to 180 s each on 16 vCPUs (Intel Xeon)."]}